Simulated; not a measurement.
{"formula": "Ba4Nb3O12", "space_group": "P6_3mc", "property": "Bader charges", "method": {"name": "r²SCAN, with Bader's analysis of the density", "program": "our DFT code", "known_error": "In our tests on over 100 crystals, our DFT code's and VASP's mean charges of an element differed by 0.01 e in the median, and by about 0.3 e at most, in perchlorates, where our DFT code's match a calculation with all the electrons."}, "notes": ["Sites are numbered by element in the order of the structure's list, and are given only where an element's atoms differ by 0.05 e or more.", "A Bader charge is not an oxidation state: in a salt it's usually smaller, and in an alloy it also counts how the atoms share the space.", "Our own script averages the atoms' charges, and gives any maximum of the density on a bond between two like atoms of a non-metal or metalloid to those atoms.", "Electrons between the atoms, as in an electride, count as an atom's unless the density has a maximum there.", "The remaining notes are on the crystal's structure and ground state.", "Without a U, r²SCAN can turn an insulating oxide or halide with moments into a metal.", "r²SCAN can give a metal moments that are too large, or that the real one lacks, and can choose the wrong order."], "caution": "The crystal's structure or ground state is in some doubt; see the notes after the results.", "values": {"mean_charges_e": {"Ba": 1.62, "Nb": 2.78, "O": -1.24}, "charges_of_unlike_sites_e": {"Ba1": 1.61, "Ba2": 1.65, "Ba3": 1.6, "Ba4": 1.61, "Nb1": 2.76, "Nb2": 2.75, "Nb3": 2.84, "O1": -1.21, "O2": -1.28, "O3": -1.18, "O4": -1.28}, "mean_basin_volumes_Å3": {"Ba": 22.3, "Nb": 9.1, "O": 13.9}}, "structure": {"cell": {"a": 5.837, "c": 19.18}, "sites": [["Ba", "2a", 0, 0, 0], ["Ba", "2b", "1/3", "2/3", 0.137], ["Ba", "2b", "1/3", "2/3", 0.362], ["Ba", "2b", "1/3", "2/3", 0.7364], ["Nb", "2a", 0, 0, 0.295], ["Nb", "2b", "1/3", "2/3", 0.5569], ["Nb", "2b", "1/3", "2/3", 0.9284], ["O", "6c", 0.1632, 0.8368, 0.2509], ["O", "6c", 0.1701, 0.8299, 0.8689], ["O", "6c", 0.1765, 0.8235, 0.6073], ["O", "6c", 0.4974, 0.5026, 0.9859]], "relaxed_in": "r²SCAN", "starting_structure": "a calculated one from the Materials Project"}, "ground_state": {"method": "r²SCAN", "program": "our DFT code", "energy_above_hull_meV_per_atom": 84, "magnetic_order": "ferromagnetic", "kind_of_order_is_decided_in_this_method": false}, "notes_on_the_results": {"notes": ["The remaining notes are on the crystal's structure and ground state.", "The magnetic order is undecided, since a rougher run with opposed spins, which are slight within the atomic spheres, ended near or below parallel spins and wasn't followed up.", "The ground state's Fermi level lies about 0.2 eV below a gap of about 3.3 eV, with 2 holes between them for every 38 atoms."]}, "run_times": {"this_property": ["Our DFT code, r²SCAN single point with Bader charges (38 atoms, 243 k-points, spin-polarised): 2.0 min on 16 vCPUs (AMD EPYC)."]}}